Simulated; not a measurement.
{"series": "A free film of antipolar orthorhombic (Pbca) Hf0.5Zr0.5O2 with (010) faces, at its crystal's own lattice, bare", "what_changes": "the thickness", "about": "These values are gathered from the members' own records, and the series may have further members that aren't given here. A pair of members is compared in the methods that have both. The methods disagree on it if two put it in opposite orders, each by more than any stated margin, and it's otherwise too close to tell if one is within that margin. Signs are counted likewise. A percentage is null where the mean size is within the margin. Agreement between methods doesn't show that they're right.", "quantities": [{"quantity": "the mean surface energy of its two faces, in J/m²", "methods_and_checks": ["Single points, in VASP unless another code is named, on r²SCAN+rVV10 structures that the learned potential PET-MAD searched, at 0 K with static nuclei. One-shot HSE06 is HSE06's energy and levels on r²SCAN+rVV10's orbitals, without self-consistency. r²SCAN+rVV10's bare surface energies, as means over Wulff shapes, against 17 measured on oxides, nearly all by calorimetry on powders: 28% off on average (our mark is 25%), and 7 are too large in size; the changes between them are 79% off (mark 50%), and 37 of 49 go the right way. This missed our marks. The measurements disagree too: monoclinic ZrO2 has 3.45 J/m² by its heat of solution (Radha et al., 2009), and 1.93 by that of adsorbing water (Drazin and Castro, 2015). r²SCAN+rVV10's shifts of the outer atoms, against 18 from diffraction on TiO2, Al2O3, MgO and ZnO: 64% off on average (our mark is 40%), and 12 are too large in size; 16 of 18 have the right sign. This missed our marks. A search with twice the effort, from another seed, found a lower form, by over 0.02 J/m², in 0 of 40 bare films that keep their phase. The largest gain was 0.00 J/m², or 0% of their mean surface energy. The records give the forms so found, but a film with no such start may have missed as much."], "members": [{"member": "2 layers", "note": "It has left its phase, as it was cut."}, {"member": "4 layers", "note": "A film that we count as having left this phase is 0.18 J/m² lower in r²SCAN+rVV10. Any faces with which it leaves its phase are passed over, so its faces needn't be those that it has at other thicknesses.", "r²SCAN+rVV10": 2.049, "r²SCAN": 1.788, "PBEsol": 1.65, "LDA": 1.871, "one-shot HSE06": 1.609, "HSE06": 1.605}, {"member": "5 layers", "note": "A film that we count as having left this phase is 0.17 J/m² lower in r²SCAN+rVV10. Any faces with which it leaves its phase are passed over, so its faces needn't be those that it has at other thicknesses.", "r²SCAN+rVV10": 2.084, "r²SCAN": 1.82, "PBEsol": 1.694, "LDA": 1.929, "one-shot HSE06": 1.655}, {"member": "6 layers", "note": "A film that we count as having left this phase is 0.06 J/m² lower in r²SCAN+rVV10.", "r²SCAN+rVV10": 2.09, "r²SCAN": 1.826, "PBEsol": 1.698, "LDA": 1.932, "one-shot HSE06": 1.659}, {"member": "8 layers", "r²SCAN+rVV10": 2.09, "r²SCAN": 1.824, "PBEsol": 1.696, "LDA": 1.931, "one-shot HSE06": 1.658}], "agreement": {"margin": 0.02, "all methods": {"on_each_member's_sign": {"agree": 4, "disagree": 0}, "on_each_pair's_order": {"agree": 3, "disagree": 0, "too_close_to_tell": 3}}, "r²SCAN against r²SCAN+rVV10": {"on_each_member's_sign": {"agree": 4, "disagree": 0}, "on_each_pair's_order": {"agree": 3, "disagree": 0, "too_close_to_tell": 3}, "mean_difference": -0.264, "mean_absolute_difference_as_percent_of_the_mean_size": 12.7, "mean_absolute_difference_in_changes_between_members_as_percent_of_their_mean_size": 11.6}, "PBEsol against r²SCAN+rVV10": {"on_each_member's_sign": {"agree": 4, "disagree": 0}, "on_each_pair's_order": {"agree": 3, "disagree": 0, "too_close_to_tell": 3}, "mean_difference": -0.394, "mean_absolute_difference_as_percent_of_the_mean_size": 18.9, "mean_absolute_difference_in_changes_between_members_as_percent_of_their_mean_size": 22.5}, "LDA against r²SCAN+rVV10": {"on_each_member's_sign": {"agree": 4, "disagree": 0}, "on_each_pair's_order": {"agree": 3, "disagree": 0, "too_close_to_tell": 3}, "mean_difference": -0.162, "mean_absolute_difference_as_percent_of_the_mean_size": 7.8, "mean_absolute_difference_in_changes_between_members_as_percent_of_their_mean_size": 54.3}, "one-shot HSE06 against r²SCAN+rVV10": {"on_each_member's_sign": {"agree": 4, "disagree": 0}, "on_each_pair's_order": {"agree": 3, "disagree": 0, "too_close_to_tell": 3}, "mean_difference": -0.433, "mean_absolute_difference_as_percent_of_the_mean_size": 20.8, "mean_absolute_difference_in_changes_between_members_as_percent_of_their_mean_size": 26.4}}}, {"quantity": "the film's energy over the compound's usual crystal, in meV per cation", "methods_and_checks": ["Single points, in VASP unless another code is named, on r²SCAN+rVV10 structures that the learned potential PET-MAD searched, at 0 K with static nuclei. One-shot HSE06 is HSE06's energy and levels on r²SCAN+rVV10's orbitals, without self-consistency. r²SCAN+rVV10's bare surface energies, as means over Wulff shapes, against 17 measured on oxides, nearly all by calorimetry on powders: 28% off on average (our mark is 25%), and 7 are too large in size; the changes between them are 79% off (mark 50%), and 37 of 49 go the right way. This missed our marks. The measurements disagree too: monoclinic ZrO2 has 3.45 J/m² by its heat of solution (Radha et al., 2009), and 1.93 by that of adsorbing water (Drazin and Castro, 2015). r²SCAN+rVV10's shifts of the outer atoms, against 18 from diffraction on TiO2, Al2O3, MgO and ZnO: 64% off on average (our mark is 40%), and 12 are too large in size; 16 of 18 have the right sign. This missed our marks. A search with twice the effort, from another seed, found a lower form, by over 0.02 J/m², in 0 of 40 bare films that keep their phase. The largest gain was 0.00 J/m², or 0% of their mean surface energy. The records give the forms so found, but a film with no such start may have missed as much."], "members": [{"member": "2 layers", "note": "It has left its phase, as it was cut.", "r²SCAN+rVV10": 1298.0, "r²SCAN": 1128.3, "PBEsol": 1033.9, "LDA": 1194.7, "one-shot HSE06": 1010.1, "HSE06": 1009.0}, {"member": "4 layers", "note": "A film that we count as having left this phase is 0.18 J/m² lower in r²SCAN+rVV10. Any faces with which it leaves its phase are passed over, so its faces needn't be those that it has at other thicknesses.", "r²SCAN+rVV10": 832.7, "r²SCAN": 749.0, "PBEsol": 694.3, "LDA": 767.7, "one-shot HSE06": 691.8, "HSE06": 690.8}, {"member": "5 layers", "note": "A film that we count as having left this phase is 0.17 J/m² lower in r²SCAN+rVV10. Any faces with which it leaves its phase are passed over, so its faces needn't be those that it has at other thicknesses.", "r²SCAN+rVV10": 681.8, "r²SCAN": 617.4, "PBEsol": 577.4, "LDA": 637.9, "one-shot HSE06": 579.0}, {"member": "6 layers", "note": "A film that we count as having left this phase is 0.06 J/m² lower in r²SCAN+rVV10.", "r²SCAN+rVV10": 573.3, "r²SCAN": 522.8, "PBEsol": 489.0, "LDA": 536.7, "one-shot HSE06": 492.8}, {"member": "8 layers", "r²SCAN+rVV10": 435.3, "r²SCAN": 402.0, "PBEsol": 376.7, "LDA": 409.1, "one-shot HSE06": 382.9}], "agreement": {"margin": 3.0, "all methods": {"on_each_member's_sign": {"agree": 5, "disagree": 0}, "on_each_pair's_order": {"agree": 10, "disagree": 0}}, "r²SCAN against r²SCAN+rVV10": {"on_each_member's_sign": {"agree": 5, "disagree": 0}, "on_each_pair's_order": {"agree": 10, "disagree": 0}, "mean_difference": -80.3, "mean_absolute_difference_as_percent_of_the_mean_size": 10.5, "mean_absolute_difference_in_changes_between_members_as_percent_of_their_mean_size": 15.4}, "PBEsol against r²SCAN+rVV10": {"on_each_member's_sign": {"agree": 5, "disagree": 0}, "on_each_pair's_order": {"agree": 10, "disagree": 0}, "mean_difference": -130.0, "mean_absolute_difference_as_percent_of_the_mean_size": 17.0, "mean_absolute_difference_in_changes_between_members_as_percent_of_their_mean_size": 23.4}, "LDA against r²SCAN+rVV10": {"on_each_member's_sign": {"agree": 5, "disagree": 0}, "on_each_pair's_order": {"agree": 10, "disagree": 0}, "mean_difference": -55.0, "mean_absolute_difference_as_percent_of_the_mean_size": 7.2, "mean_absolute_difference_in_changes_between_members_as_percent_of_their_mean_size": 9.2}, "one-shot HSE06 against r²SCAN+rVV10": {"on_each_member's_sign": {"agree": 5, "disagree": 0}, "on_each_pair's_order": {"agree": 10, "disagree": 0}, "mean_difference": -133.0, "mean_absolute_difference_as_percent_of_the_mean_size": 17.4, "mean_absolute_difference_in_changes_between_members_as_percent_of_their_mean_size": 26.8}, "HSE06 against r²SCAN+rVV10": {"on_each_member's_sign": {"agree": 2, "disagree": 0}, "on_each_pair's_order": {"agree": 1, "disagree": 0}, "mean_difference": -215.0, "mean_absolute_difference_as_percent_of_the_mean_size": 20.2, "mean_absolute_difference_in_changes_between_members_as_percent_of_their_mean_size": 31.6}}}, {"quantity": "the film's gap, in eV", "methods_and_checks": ["Single points, in VASP unless another code is named, on r²SCAN+rVV10 structures that the learned potential PET-MAD searched, at 0 K with static nuclei. One-shot HSE06 is HSE06's energy and levels on r²SCAN+rVV10's orbitals, without self-consistency. The crystals' ionisation energies in HSE06, one-shot or self-consistent, against 9 from photoemission on oxides and GaN: 7% off on average (our mark is 10%), and 3 are too large in size; the changes between them are 71% off (mark 50%), and 24 of 27 go the right way. This missed our marks. A search with twice the effort, from another seed, found a lower form, by over 0.02 J/m², in 0 of 40 bare films that keep their phase. The largest gain was 0.00 J/m², or 0% of their mean surface energy. The records give the forms so found, but a film with no such start may have missed as much. One-shot gaps are wider than self-consistent ones by 10% in TiO2, 32% in CeO2, and within 5% of them in our other compounds that had both."], "members": [{"member": "2 layers", "note": "It has left its phase, as it was cut.", "r²SCAN+rVV10": 4.26, "one-shot HSE06": 5.43, "HSE06": 5.33}, {"member": "4 layers", "note": "A film that we count as having left this phase is 0.18 J/m² lower in r²SCAN+rVV10. Any faces with which it leaves its phase are passed over, so its faces needn't be those that it has at other thicknesses.", "r²SCAN+rVV10": 3.69, "one-shot HSE06": 4.93, "HSE06": 4.79}, {"member": "5 layers", "note": "A film that we count as having left this phase is 0.17 J/m² lower in r²SCAN+rVV10. Any faces with which it leaves its phase are passed over, so its faces needn't be those that it has at other thicknesses.", "r²SCAN+rVV10": 3.53, "one-shot HSE06": 4.75}, {"member": "6 layers", "note": "A film that we count as having left this phase is 0.06 J/m² lower in r²SCAN+rVV10.", "r²SCAN+rVV10": 3.53, "one-shot HSE06": 4.74}, {"member": "8 layers", "r²SCAN+rVV10": 3.44, "one-shot HSE06": 4.66}], "agreement": {"margin": 0.05, "all methods": {"on_each_member's_sign": {"agree": 5, "disagree": 0}, "on_each_pair's_order": {"agree": 9, "disagree": 0, "too_close_to_tell": 1}}, "one-shot HSE06 against r²SCAN+rVV10": {"on_each_member's_sign": {"agree": 5, "disagree": 0}, "on_each_pair's_order": {"agree": 9, "disagree": 0, "too_close_to_tell": 1}, "mean_difference": 1.21, "mean_absolute_difference_as_percent_of_the_mean_size": 32.8, "mean_absolute_difference_in_changes_between_members_as_percent_of_their_mean_size": 8.3}, "HSE06 against r²SCAN+rVV10": {"on_each_member's_sign": {"agree": 2, "disagree": 0}, "on_each_pair's_order": {"agree": 1, "disagree": 0}, "mean_difference": 1.09, "mean_absolute_difference_as_percent_of_the_mean_size": 27.3, "mean_absolute_difference_in_changes_between_members_as_percent_of_their_mean_size": 5.3}}}, {"quantity": "the crystal's ionisation energy through the film's faces, as their mean, in eV", "methods_and_checks": ["Single points, in VASP unless another code is named, on r²SCAN+rVV10 structures that the learned potential PET-MAD searched, at 0 K with static nuclei. One-shot HSE06 is HSE06's energy and levels on r²SCAN+rVV10's orbitals, without self-consistency. The crystals' ionisation energies in HSE06, one-shot or self-consistent, against 9 from photoemission on oxides and GaN: 7% off on average (our mark is 10%), and 3 are too large in size; the changes between them are 71% off (mark 50%), and 24 of 27 go the right way. This missed our marks. A search with twice the effort, from another seed, found a lower form, by over 0.02 J/m², in 0 of 40 bare films that keep their phase. The largest gain was 0.00 J/m², or 0% of their mean surface energy. The records give the forms so found, but a film with no such start may have missed as much. One-shot gaps are wider than self-consistent ones by 10% in TiO2, 32% in CeO2, and within 5% of them in our other compounds that had both."], "members": [{"member": "2 layers", "note": "It has left its phase, as it was cut."}, {"member": "4 layers", "note": "A film that we count as having left this phase is 0.18 J/m² lower in r²SCAN+rVV10. Any faces with which it leaves its phase are passed over, so its faces needn't be those that it has at other thicknesses.", "r²SCAN+rVV10": 9.01, "one-shot HSE06": 9.77, "HSE06": 9.83}, {"member": "5 layers", "note": "A film that we count as having left this phase is 0.17 J/m² lower in r²SCAN+rVV10. Any faces with which it leaves its phase are passed over, so its faces needn't be those that it has at other thicknesses.", "r²SCAN+rVV10": 8.65, "one-shot HSE06": 9.41}, {"member": "6 layers", "note": "A film that we count as having left this phase is 0.06 J/m² lower in r²SCAN+rVV10.", "r²SCAN+rVV10": 8.66, "one-shot HSE06": 9.41}, {"member": "8 layers", "r²SCAN+rVV10": 8.66, "one-shot HSE06": 9.42}], "agreement": {"margin": 0.05, "all methods": {"on_each_member's_sign": {"agree": 4, "disagree": 0}, "on_each_pair's_order": {"agree": 3, "disagree": 0, "too_close_to_tell": 3}}, "one-shot HSE06 against r²SCAN+rVV10": {"on_each_member's_sign": {"agree": 4, "disagree": 0}, "on_each_pair's_order": {"agree": 3, "disagree": 0, "too_close_to_tell": 3}, "mean_difference": 0.757, "mean_absolute_difference_as_percent_of_the_mean_size": 8.7, "mean_absolute_difference_in_changes_between_members_as_percent_of_their_mean_size": 2.8}}}, {"quantity": "the mean surface stress, in N/m", "methods_and_checks": ["Single points, in VASP unless another code is named, on r²SCAN+rVV10 structures that the learned potential PET-MAD searched, at 0 K with static nuclei. One-shot HSE06 is HSE06's energy and levels on r²SCAN+rVV10's orbitals, without self-consistency. It hasn't been checked against measurements. A search with twice the effort, from another seed, found a lower form, by over 0.02 J/m², in 0 of 40 bare films that keep their phase. The largest gain was 0.00 J/m², or 0% of their mean surface energy. The records give the forms so found, but a film with no such start may have missed as much."], "members": [{"member": "2 layers", "note": "It has left its phase, as it was cut."}, {"member": "4 layers", "note": "A film that we count as having left this phase is 0.18 J/m² lower in r²SCAN+rVV10. Any faces with which it leaves its phase are passed over, so its faces needn't be those that it has at other thicknesses.", "r²SCAN+rVV10": -3.41}, {"member": "5 layers", "note": "A film that we count as having left this phase is 0.17 J/m² lower in r²SCAN+rVV10. Any faces with which it leaves its phase are passed over, so its faces needn't be those that it has at other thicknesses.", "r²SCAN+rVV10": -2.03}, {"member": "6 layers", "note": "A film that we count as having left this phase is 0.06 J/m² lower in r²SCAN+rVV10.", "r²SCAN+rVV10": -2.0}, {"member": "8 layers", "r²SCAN+rVV10": -1.99}]}]}